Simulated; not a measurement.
{"formula": "Ti3Cu3O", "space_group": "Fd-3m", "property": "shifts of the vibrations at Γ with pressure", "method": {"name": "harmonic modes at Γ, from force constants by displacements in r²SCAN, in cells with 2% less and more volume, with the shape and atoms relaxed, in the same magnetic order", "program": "The DFT code, with our own scripts for the modes and their slopes", "known_error": "In our only test on a metal, Sb, the slope was nearly twice the measured one, while in 14 insulators without moments, half of 62 measured slopes, all under 10 cm⁻¹ per GPa, were met within 0.4."}, "notes": ["A Grüneisen parameter is −d ln ν/d ln V, and a slope is that times the frequency over the bulk modulus, both at zero pressure and 0 K.", "In our tests, two codes' Grüneisen parameters differed by up to 0.15 for lines above 170 cm⁻¹, and mostly by up to 0.4 for those from 90 to 150, and none under 90 was compared. For a line near 90 cm⁻¹ that pressure softens fast, they were −5.9 and −4.4.", "The k-points can move a metal's low modes far: in our tests a denser mesh raised one by half in one metal, and made a large imaginary one real in another.", "The remaining notes are on the crystal's structure and ground state.", "r²SCAN binds monovalent Cu in oxides too weakly against divalent Cu and the metal, by about 0.1 eV for each Cu atom in our test against measurement. So it makes Cu₂O unstable against CuO and Cu, though the real one is stable."], "caution": "Some of these results are doubtful; see the notes after them.", "values": {"highest_mode_slope_cm-1_per_GPa": 5.2, "highest_mode_gruneisen_parameter": 1.73, "least_gruneisen_parameter_of_modes_from_50_cm-1": -0.09, "modes": [{"frequency_cm-1": 96, "symmetry": "T2u", "allowed_in": "neither Raman nor infrared", "gruneisen_parameter": 2.5, "slope_cm-1_per_GPa": 1.4, "kinetic_energy_and_motion": "Cu 96%"}, {"frequency_cm-1": 105, "symmetry": "Eu", "allowed_in": "neither Raman nor infrared", "gruneisen_parameter": 0.8, "slope_cm-1_per_GPa": 0.5, "kinetic_energy_and_motion": "Cu 66%, Ti 33%"}, {"frequency_cm-1": 105, "symmetry": "Eu", "allowed_in": "neither Raman nor infrared", "gruneisen_parameter": 0.3, "slope_cm-1_per_GPa": 0.2, "kinetic_energy_and_motion": "Ti 63%, Cu 36%"}, {"frequency_cm-1": 131, "symmetry": "T1u", "allowed_in": "infrared", "gruneisen_parameter": 1.5, "slope_cm-1_per_GPa": 1.2, "kinetic_energy_and_motion": "Cu 93%"}, {"frequency_cm-1": 141, "symmetry": "T2g", "allowed_in": "Raman", "gruneisen_parameter": 1.3, "slope_cm-1_per_GPa": 1.1, "kinetic_energy_and_motion": "Cu 64%, Ti 36%"}, {"frequency_cm-1": 144, "symmetry": "T1u", "allowed_in": "infrared", "gruneisen_parameter": 1.5, "slope_cm-1_per_GPa": 1.3, "kinetic_energy_and_motion": "Ti 60%, Cu 34%"}, {"frequency_cm-1": 148, "symmetry": "Eg", "allowed_in": "Raman", "gruneisen_parameter": 0.7, "slope_cm-1_per_GPa": 0.6, "kinetic_energy_and_motion": "Ti 90%"}, {"frequency_cm-1": 160, "symmetry": "T1g", "allowed_in": "neither Raman nor infrared", "gruneisen_parameter": 1.5, "slope_cm-1_per_GPa": 1.4, "kinetic_energy_and_motion": "Cu 66%, Ti 34%"}, {"frequency_cm-1": 170, "symmetry": "T2u", "allowed_in": "neither Raman nor infrared", "gruneisen_parameter": 1.58, "slope_cm-1_per_GPa": 1.6, "kinetic_energy_and_motion": "Ti 73%, Cu 23%"}, {"frequency_cm-1": 172, "symmetry": "A2u", "allowed_in": "neither Raman nor infrared", "gruneisen_parameter": 1.5, "slope_cm-1_per_GPa": 1.5, "kinetic_energy_and_motion": "Cu 98%"}, {"frequency_cm-1": 177, "symmetry": "T1u", "allowed_in": "infrared", "gruneisen_parameter": 1.79, "slope_cm-1_per_GPa": 1.9, "kinetic_energy_and_motion": "Cu 86%"}, {"frequency_cm-1": 177, "symmetry": "T2g", "allowed_in": "Raman", "gruneisen_parameter": 1.04, "slope_cm-1_per_GPa": 1.1, "kinetic_energy_and_motion": "Ti 68%, Cu 32%"}, {"frequency_cm-1": 188, "symmetry": "Eg", "allowed_in": "Raman", "gruneisen_parameter": 2.13, "slope_cm-1_per_GPa": 2.4, "kinetic_energy_and_motion": "Cu 90%"}, {"frequency_cm-1": 201, "symmetry": "T2g", "allowed_in": "Raman", "gruneisen_parameter": 2.04, "slope_cm-1_per_GPa": 2.4, "kinetic_energy_and_motion": "Cu 94%"}, {"frequency_cm-1": 203, "symmetry": "A1g", "allowed_in": "Raman", "gruneisen_parameter": 1.56, "slope_cm-1_per_GPa": 1.9, "kinetic_energy_and_motion": "Cu 91%"}, {"frequency_cm-1": 212, "symmetry": "T1g", "allowed_in": "neither Raman nor infrared", "gruneisen_parameter": 1.59, "slope_cm-1_per_GPa": 2.0, "kinetic_energy_and_motion": "Ti 75%, Cu 25%"}, {"frequency_cm-1": 223, "symmetry": "T1g", "allowed_in": "neither Raman nor infrared", "gruneisen_parameter": 2.33, "slope_cm-1_per_GPa": 3.1, "kinetic_energy_and_motion": "Ti 92%"}, {"frequency_cm-1": 225, "symmetry": "T2u", "allowed_in": "neither Raman nor infrared", "gruneisen_parameter": 1.48, "slope_cm-1_per_GPa": 2.0, "kinetic_energy_and_motion": "Cu 57%, Ti 35%"}, {"frequency_cm-1": 228, "symmetry": "T1u", "allowed_in": "infrared", "gruneisen_parameter": 0.86, "slope_cm-1_per_GPa": 1.2, "kinetic_energy_and_motion": "Ti 73%, Cu 20%"}, {"frequency_cm-1": 231, "symmetry": "Eu", "allowed_in": "neither Raman nor infrared", "gruneisen_parameter": 2.33, "slope_cm-1_per_GPa": 3.2, "kinetic_energy_and_motion": "Cu 98%"}, {"frequency_cm-1": 232, "symmetry": "A2u", "allowed_in": "neither Raman nor infrared", "gruneisen_parameter": 0.63, "slope_cm-1_per_GPa": 0.9, "kinetic_energy_and_motion": "Ti 97%"}, {"frequency_cm-1": 235, "symmetry": "A1g", "allowed_in": "Raman", "gruneisen_parameter": -0.09, "slope_cm-1_per_GPa": -0.1, "kinetic_energy_and_motion": "Ti 91%"}, {"frequency_cm-1": 241, "symmetry": "T1u", "allowed_in": "infrared", "gruneisen_parameter": 1.65, "slope_cm-1_per_GPa": 2.4, "kinetic_energy_and_motion": "Ti 82%"}, {"frequency_cm-1": 241, "symmetry": "T2u", "allowed_in": "neither Raman nor infrared", "gruneisen_parameter": 2.02, "slope_cm-1_per_GPa": 2.9, "kinetic_energy_and_motion": "Ti 67%, Cu 24%"}, {"frequency_cm-1": 267, "symmetry": "A2u", "allowed_in": "neither Raman nor infrared", "gruneisen_parameter": 2.02, "slope_cm-1_per_GPa": 3.2, "kinetic_energy_and_motion": "Cu 100%"}, {"frequency_cm-1": 282, "symmetry": "T2g", "allowed_in": "Raman", "gruneisen_parameter": 1.43, "slope_cm-1_per_GPa": 2.4, "kinetic_energy_and_motion": "Ti 90%"}, {"frequency_cm-1": 282, "symmetry": "T1u", "allowed_in": "infrared", "gruneisen_parameter": 2.01, "slope_cm-1_per_GPa": 3.4, "kinetic_energy_and_motion": "Cu 100%"}, {"frequency_cm-1": 320, "symmetry": "T2g", "allowed_in": "Raman", "gruneisen_parameter": 1.75, "slope_cm-1_per_GPa": 3.3, "kinetic_energy_and_motion": "Ti 100%"}, {"frequency_cm-1": 462, "symmetry": "Eu", "allowed_in": "neither Raman nor infrared", "gruneisen_parameter": 1.75, "slope_cm-1_per_GPa": 4.8, "kinetic_energy_and_motion": "O 98%; stretches Ti–O"}, {"frequency_cm-1": 464, "symmetry": "T1u", "allowed_in": "infrared", "gruneisen_parameter": 1.81, "slope_cm-1_per_GPa": 5.0, "kinetic_energy_and_motion": "O 97%; stretches Ti–O"}, {"frequency_cm-1": 487, "symmetry": "T2u", "allowed_in": "neither Raman nor infrared", "gruneisen_parameter": 1.92, "slope_cm-1_per_GPa": 5.6, "kinetic_energy_and_motion": "O 79%, Ti 21%; stretches Ti–O"}, {"frequency_cm-1": 496, "symmetry": "A2u", "allowed_in": "neither Raman nor infrared", "gruneisen_parameter": 1.78, "slope_cm-1_per_GPa": 5.2, "kinetic_energy_and_motion": "O 99%; stretches Ti–O"}, {"frequency_cm-1": 512, "symmetry": "T1u", "allowed_in": "infrared", "gruneisen_parameter": 1.73, "slope_cm-1_per_GPa": 5.2, "kinetic_energy_and_motion": "O 80%, Ti 20%; stretches Ti–O"}], "bulk_modulus_GPa": 168}, "structure": {"origin_choice": 2, "cell": {"a": 11.167}, "sites": [["Ti", "48f", 0.4389, 0.125, 0.125], ["Cu", "16c", 0, 0, 0], ["Cu", "32e", 0.2087, 0.2087, 0.2087], ["O", "16d", 0.5, 0.5, 0.5]], "relaxed_in": "r²SCAN", "starting_structure": "a measured one from the Crystallography Open Database"}, "ground_state": {"method": "r²SCAN", "program": "dft", "energy_above_hull_meV_per_atom": 5, "magnetic_order": "ferromagnetic"}, "notes_on_the_results": {"notes": ["If it's really a metal, free electrons largely hide the infrared lines.", "A separate calculation of its harmonic spectrum, by frozen waves, found no imaginary mode at its own wavevectors.", "The remaining notes are on the crystal's structure and ground state.", "DFT often gives a metal weak moments that the real one lacks, so this one's may not be real."]}, "run_times": {"this_property": ["r²SCAN relaxation in a fixed cell, 3 runs (28 atoms, 7×7×7 k-mesh, spin-polarised): from 58 s (3 steps) to 79 s (4 steps) on 16 vCPUs (AMD EPYC), summing to 3.3 min.", "r²SCAN finite-difference Γ-point phonons with their ground state, 3 runs (28 atoms, 7×7×7 k-mesh, spin-polarised): 56 to 80 min each on 16 vCPUs (AMD EPYC), summing to 3.3 h.", "Together these used 53 vCPU-hours."]}}